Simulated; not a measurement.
{"material": "amorphous SiO₂/largely crystalline HfO₂ with an oxide layer of 75% Al and 25% Sn", "family": "dipole layers between amorphous silica and largely crystalline hafnia", "design": {"dopant": "Sn", "codopant": "Al", "share": 75}, "added_cations_1e14_per_cm2": {"Al": 5.44, "Sn": 1.81}, "method": "Learned potentials made this structure. NEP89 quenched the two films, and PET-MAD relaxed them, and then, with every mass set to 25 u, melted the middle of the stack at 5000 K, held it at 3200 K for 4.5 ps, cooled it to 1400 K in 9 ps and then to 100 K, and relaxed it. r²SCAN at 500 eV (PAW, Γ point, dipole correction) then relaxed it for up to 12 steps, towards 0.12 eV/Å. Atoms tagged 0 stayed where the potentials put them, and those tagged 2 moved as one body. The undoped stacks' and crystalline oxides' values were calculated beforehand in the DFT code, with the same PAW files. A threshold shift is the vacuum step of a blank, which is the same stack with a layer of HfO₂, less this stack's.", "check_against_measurements": "This method missed its check: for six elements, differences between mean shifts were 0.32 V off, where 0.25 was allowed and predicting no change gives 0.44. That supports a large change's direction, and not its size. The other quantities are unchecked. Measured with Al alone, in other stacks: +40 mV for each 10¹⁴/cm² (Suarez-Segovia et al., IEEE Electron Device Letters), and +0.12 V for 0.56 nm of its oxide (Zheng et al., IEEE Transactions on Electron Devices, 2022). No measured shift was compared for Sn.", "limits": "There is no silicon channel, gate metal or fixed charge, and the layer was put at the interface by hand. The potentials have no explicit long-range electrostatics. PET-MAD's energies favour large dipoles more than r²SCAN's do, so it probably exaggerates differences between layers. The slab's free faces can set its gap. The melt's height is fixed by an assumed volume for each oxide, which the added thickness mostly repeats.", "note": "This is one small glass. Its step scatters from glass to glass by 0.6 to 1.2 V, depending on the layer, so only the mean of many is a prediction. A state's shares are as the DFT code divides it among the atoms, and another division would give other shares.", "zero_of_the_shifts": "The blank only adds HfO₂ to HfO₂, which should shift nothing, yet its vacuum step lies 0.26 ± 0.05 V from that of the stack with no layer, for an unknown cause. So the zero of these shifts is unsure by about that much, and those from the blank were mostly more negative than the measured ones. This layer's mean shift is negative from the blank and positive from the stack with no layer, so the calculation doesn't show which way it moves a threshold.", "threshold_shift_of_all_cells_V": {"mean": -0.05, "standard_error": 0.076, "cells": 117, "mean_from_the_stack_with_no_layer": 0.253}, "r2SCAN": {"vacuum_step_hafnia_less_silica_eV": 0.671, "slab_gap_eV": 2.737, "highest_filled_state_shares": {"Si": 0.0, "O": 0.93, "Hf": 0.07, "Sn": 0.0, "Al": 0.0}, "lowest_empty_state_shares": {"Si": 0.02, "O": 0.56, "Hf": 0.05, "Sn": 0.34, "Al": 0.03}, "threshold_shift_V": -1.068, "largest_force_left_eV_per_angstrom": 0.091, "dopants": {"Al": {"effective_coordination_number": 4.61, "oxygen_bond_angstrom": 1.838, "share_of_its_oxygens_on_Si": 0.35, "share_of_its_oxygens_on_Hf": 0.7}, "Sn": {"effective_coordination_number": 5.31, "oxygen_bond_angstrom": 2.039, "share_of_its_oxygens_on_Si": 0.27, "share_of_its_oxygens_on_Hf": 0.73}}, "Si_O_Si_bridges": 42, "oxygens_on_one_Si": 12, "O_O_bonds": 0}, "structure_from_the_learned_potentials": {"cell_angstrom": [10.5, 10.5, 29.0], "elements": "Si O O Si Si Si Si O O Si Si O Si O O O O O O Si O O Si O O O O Si O Si O Si O O O O O O Si O O O Si O Si O Si Si O Si O Si Si O O Si O O O O O O O Si O Si O O O O O O O O O O Hf O O O O O O Hf Hf O Hf Hf Hf Hf O Hf O O Hf Hf Hf O O O O O O Hf Hf O O O O O O O Hf O O Hf O O O O O Hf O Hf O O O O O O O Hf O Hf O Hf Hf O O O Hf O Hf Hf Sn Al Al O Sn O Al O O O O O O O O O O Al O Al Al", "tags": "111001111100101010001101100110101000101010111000011100101001101101110101111211211211111112111211211121221121112122111221211122121221121121112211111111111111111111111", "positions_angstrom": [[0.452, 8.38, 12.982], [4.42, 4.055, 10.807], [6.648, 4.454, 12.083], [3.596, 3.694, 6.437], [5.059, 10.08, 8.256], [8.182, 4.46, 11.67], [2.606, 6.836, 11.391], [8.508, 0.761, 11.743], [2.69, 2.721, 12.226], [0.399, 6.546, 15.113], [6.963, 6.134, 8.024], [6.933, 4.547, 8.314], [9.203, 9.94, 10.946], [4.485, 0.013, 5.046], [0.765, 1.321, 17.057], [4.47, 0.942, 7.56], [0.687, 1.592, 11.156], [0.477, 1.61, 7.704], [4.698, 9.013, 7.109], [1.615, 8.083, 6.895], [1.243, 7.518, 11.9], [10.304, 5.828, 9.166], [4.222, 6.594, 6.389], [0.896, 4.518, 11.394], [8.283, 3.589, 10.319], [10.227, 4.294, 7.046], [6.672, 10.283, 8.423], [4.074, 9.588, 11.25], [2.021, 6.707, 14.731], [5.058, 1.201, 6.043], [1.399, 9.225, 14.067], [3.952, 9.093, 5.645], [9.871, 10.337, 9.528], [4.401, 7.62, 5.109], [2.312, 8.982, 5.686], [0.42, 6.954, 6.823], [4.661, 4.085, 13.693], [8.428, 6.353, 7.321], [4.297, 3.099, 9.467], [5.656, 6.439, 7.132], [10.082, 7.367, 13.906], [4.059, 3.789, 7.984], [2.3, 1.578, 11.137], [3.155, 1.967, 9.797], [7.213, 3.234, 9.163], [4.502, 2.638, 5.592], [7.608, 0.792, 7.524], [0.862, 3.185, 7.521], [8.03, 2.126, 8.395], [7.519, 7.209, 10.95], [7.104, 5.451, 17.231], [1.064, 5.076, 9.859], [9.959, 5.845, 7.562], [2.048, 3.235, 6.42], [8.228, 8.672, 10.812], [10.395, 0.1, 7.957], [6.917, 6.905, 9.46], [1.39, 3.783, 8.947], [3.802, 5.15, 5.788], [4.479, 9.745, 9.705], [5.112, 9.716, 17.28], [8.996, 0.065, 7.095], [3.703, 8.009, 11.457], [5.233, 3.676, 12.24], [0.916, 9.347, 7.696], [2.068, 4.193, 12.512], [5.81, 2.491, 9.462], [6.388, 7.239, 12.082], [6.688, 1.162, 6.208], [2.28, 6.171, 9.951], [2.917, 7.122, 7.304], [8.576, 6.017, 11.412], [3.407, 7.854, 20.377], [1.126, 3.974, 19.528], [9.725, 9.963, 16.044], [6.738, 0.482, 23.954], [2.854, 7.035, 18.706], [9.196, 3.534, 12.629], [8.667, 6.258, 22.314], [5.124, 7.092, 18.168], [2.999, 5.597, 12.372], [9.932, 4.218, 21.572], [8.619, 2.71, 16.606], [7.659, 3.761, 18.377], [6.017, 5.186, 15.562], [5.922, 4.227, 19.24], [4.428, 3.506, 17.898], [6.905, 6.668, 18.944], [0.171, 2.671, 20.568], [5.265, 6.058, 22.823], [9.23, 7.781, 20.137], [5.553, 2.629, 20.943], [3.883, 0.039, 19.794], [3.578, 9.65, 22.782], [2.41, 0.391, 18.29], [10.337, 6.082, 20.857], [7.604, 7.836, 21.608], [3.858, 2.672, 19.734], [10.227, 9.546, 12.164], [5.577, 0.965, 14.999], [6.65, 5.06, 23.797], [8.227, 7.956, 17.606], [0.37, 7.759, 22.078], [5.498, 10.101, 22.763], [7.881, 9.112, 16.024], [6.758, 8.697, 19.808], [7.411, 2.925, 21.864], [6.281, 6.404, 20.95], [9.673, 10.035, 19.042], [7.261, 9.404, 14.062], [1.989, 2.721, 21.698], [6.12, 3.213, 16.654], [2.742, 0.793, 21.526], [6.063, 8.129, 22.934], [6.412, 7.609, 15.704], [5.832, 10.382, 19.192], [3.378, 5.099, 18.817], [6.383, 0.514, 21.146], [4.623, 4.345, 21.8], [6.397, 1.807, 19.023], [3.511, 6.79, 23.326], [2.791, 4.268, 20.656], [0.806, 6.683, 19.032], [6.641, 0.753, 13.159], [8.546, 9.516, 22.225], [9.89, 1.05, 21.669], [0.004, 1.759, 13.994], [8.902, 2.645, 23.903], [5.591, 2.087, 12.223], [1.838, 5.884, 21.291], [4.458, 1.536, 22.35], [10.238, 8.142, 18.208], [1.89, 4.219, 14.086], [8.18, 1.174, 22.784], [9.145, 2.422, 19.152], [10.162, 9.571, 21.084], [8.304, 4.301, 22.999], [8.495, 5.279, 19.367], [1.386, 1.065, 19.792], [2.522, 10.225, 16.02], [2.461, 7.917, 22.081], [1.456, 9.848, 21.83], [9.398, 1.038, 17.767], [9.164, 3.562, 14.785], [5.673, 8.094, 13.689], [4.918, 8.025, 16.684], [6.928, 1.81, 15.923], [4.713, 6.458, 14.434], [0.789, 0.406, 15.21], [1.613, 9.066, 18.424], [4.321, 0.24, 15.988], [5.275, 9.785, 12.341], [7.492, 0.369, 16.972], [3.184, 7.701, 16.797], [4.28, 9.02, 14.904], [3.816, 1.575, 17.203], [10.268, 5.098, 15.325], [4.044, 4.695, 16.188], [7.605, 4.653, 14.565], [2.839, 0.088, 11.576], [0.287, 7.495, 16.397], [9.889, 1.871, 12.273], [7.813, 1.858, 14.353], [2.579, 8.403, 15.298], [3.351, 5.219, 14.526]]}, "structure_after_r2SCAN": {"cell_angstrom": [10.5, 10.5, 29.0], "elements": "Si O O Si Si Si Si O O Si Si O Si O O O O O O Si O O Si O O O O Si O Si O Si O O O O O O Si O O O Si O Si O Si Si O Si O Si Si O O Si O O O O O O O Si O Si O O O O O O O O O O Hf O O O O O O Hf Hf O Hf Hf Hf Hf O Hf O O Hf Hf Hf O O O O O O Hf Hf O O O O O O O Hf O O Hf O O O O O Hf O Hf O O O O O O O Hf O Hf O Hf Hf O O O Hf O Hf Hf Sn Al Al O Sn O Al O O O O O O O O O O Al O Al Al", "tags": "111001111100101010001101100110101000101010111000011100101001101101110101111211211211111112111211211121221121112122111221211122121221121121112211111111111111111111111", "positions_angstrom": [[0.395, 8.54, 12.907], [4.362, 4.174, 10.739], [6.599, 4.603, 11.941], [3.596, 3.694, 6.437], [5.059, 10.08, 8.256], [8.148, 4.611, 11.596], [2.537, 6.954, 11.357], [8.455, 0.932, 11.641], [2.642, 2.81, 12.215], [0.361, 6.786, 15.059], [6.963, 6.134, 8.024], [6.933, 4.547, 8.314], [9.13, 10.076, 10.904], [4.485, 0.013, 5.046], [0.67, 1.628, 16.892], [4.47, 0.942, 7.56], [0.64, 1.722, 11.09], [0.477, 1.61, 7.704], [4.698, 9.013, 7.109], [1.615, 8.083, 6.895], [1.178, 7.689, 11.803], [10.299, 5.835, 9.155], [4.222, 6.594, 6.389], [0.875, 4.584, 11.37], [8.296, 3.657, 10.293], [10.227, 4.294, 7.046], [6.672, 10.283, 8.423], [4.002, 9.693, 11.221], [1.975, 6.932, 14.626], [5.058, 1.201, 6.043], [1.311, 9.435, 13.974], [3.952, 9.093, 5.645], [9.879, 10.399, 9.512], [4.401, 7.62, 5.109], [2.312, 8.982, 5.686], [0.42, 6.954, 6.823], [4.614, 4.274, 13.604], [8.428, 6.353, 7.321], [4.296, 3.141, 9.47], [5.656, 6.439, 7.132], [10.027, 7.52, 13.812], [4.059, 3.789, 7.984], [2.249, 1.677, 11.115], [3.157, 2.018, 9.8], [7.217, 3.242, 9.166], [4.502, 2.638, 5.592], [7.608, 0.792, 7.524], [0.862, 3.185, 7.521], [8.03, 2.126, 8.395], [7.474, 7.346, 10.893], [7.065, 5.786, 17.09], [1.073, 5.105, 9.837], [9.959, 5.845, 7.562], [2.048, 3.235, 6.42], [8.158, 8.815, 10.714], [10.395, 0.1, 7.957], [6.881, 6.964, 9.416], [1.39, 3.783, 8.947], [3.802, 5.15, 5.788], [4.411, 9.775, 9.671], [5.042, 10.031, 17.149], [8.996, 0.065, 7.095], [3.648, 8.116, 11.467], [5.188, 3.837, 12.173], [0.916, 9.347, 7.696], [2.034, 4.289, 12.506], [5.805, 2.524, 9.476], [6.359, 7.422, 12.024], [6.688, 1.162, 6.208], [2.251, 6.243, 9.924], [2.917, 7.122, 7.304], [8.545, 6.163, 11.335], [3.335, 8.235, 20.243], [1.022, 4.36, 19.378], [9.611, 10.232, 15.932], [6.637, 0.882, 23.808], [2.763, 7.381, 18.598], [9.167, 3.73, 12.562], [8.567, 6.659, 22.168], [5.037, 7.405, 18.042], [2.919, 5.724, 12.346], [9.831, 4.618, 21.427], [8.521, 3.029, 16.477], [7.586, 4.11, 18.256], [5.991, 5.478, 15.439], [5.839, 4.636, 19.081], [4.359, 3.851, 17.783], [6.815, 7.012, 18.817], [0.075, 3.07, 20.44], [5.165, 6.459, 22.678], [9.124, 8.165, 19.99], [5.444, 3.049, 20.831], [3.798, 0.421, 19.643], [3.478, 10.05, 22.636], [2.33, 0.743, 18.166], [10.23, 6.48, 20.73], [7.504, 8.237, 21.462], [3.765, 3.054, 19.611], [10.118, 9.69, 12.128], [5.539, 1.216, 14.905], [6.55, 5.46, 23.652], [8.15, 8.283, 17.471], [0.27, 8.16, 21.932], [5.397, 10.501, 22.618], [7.744, 9.446, 15.952], [6.662, 9.085, 19.646], [7.311, 3.325, 21.718], [6.195, 6.789, 20.812], [9.602, 10.402, 18.915], [7.218, 9.624, 13.945], [1.889, 3.122, 21.553], [6.044, 3.541, 16.501], [2.642, 1.194, 21.381], [5.963, 8.529, 22.788], [6.313, 7.889, 15.598], [5.754, 10.784, 19.059], [3.284, 5.453, 18.675], [6.283, 0.914, 21.001], [4.523, 4.746, 21.655], [6.284, 2.228, 18.879], [3.411, 7.19, 23.18], [2.681, 4.665, 20.516], [0.707, 7.052, 18.897], [6.608, 0.965, 13.095], [8.446, 9.916, 22.079], [9.79, 1.45, 21.523], [-0.063, 1.961, 13.881], [8.802, 3.046, 23.758], [5.518, 2.248, 12.144], [1.738, 6.285, 21.146], [4.358, 1.936, 22.204], [10.158, 8.502, 18.076], [1.86, 4.365, 14.074], [8.079, 1.575, 22.639], [9.068, 2.777, 19.011], [10.064, 9.964, 20.955], [8.204, 4.702, 22.853], [8.403, 5.634, 19.246], [1.309, 1.469, 19.634], [2.452, 10.522, 15.877], [2.361, 8.318, 21.936], [1.356, 10.249, 21.684], [9.319, 1.388, 17.649], [9.136, 3.842, 14.694], [5.617, 8.324, 13.599], [4.822, 8.338, 16.574], [6.862, 2.132, 15.81], [4.671, 6.684, 14.256], [0.698, 0.634, 15.109], [1.524, 9.427, 18.292], [4.234, 0.552, 15.87], [5.222, 9.963, 12.262], [7.409, 0.719, 16.901], [3.092, 8.007, 16.688], [4.202, 9.26, 14.782], [3.744, 1.9, 17.059], [10.244, 5.343, 15.326], [4.004, 5.026, 16.072], [7.591, 4.94, 14.431], [2.752, 0.172, 11.537], [0.273, 7.818, 16.278], [9.826, 2.059, 12.179], [7.756, 2.119, 14.237], [2.502, 8.66, 15.182], [3.303, 5.458, 14.425]]}, "run_times": ["melt and quench of 2 cells with the learned potential PET-MAD, 64 runs (165 atoms): 2,051 to 6,573 s each on 4 vCPUs (AMD EPYC, Intel Xeon).", "r²SCAN relaxation, 127 runs (165 atoms): 98 to 1,062 s each on 16 vCPUs (AMD EPYC, Intel Xeon).", "HSE06 single point, 3 runs (165 atoms): 389 to 684 s each on 16 vCPUs (AMD EPYC)."]}